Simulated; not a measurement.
{"formula": "Li2VO(SO4)2", "space_group": "I4cm", "property": "lattice thermal conductivity", "of": {"temperature_K": 600}, "method": {"name": "the phonons' Boltzmann equation with three-phonon, four-phonon and isotope scattering but none by spins, and wave-like tunnelling between branches, on forces from r²SCAN+U", "program": "The DFT code, phono3py 4.13 and FourPhonon 1.3, with our own scripts for the force constants", "known_error": "In our tests near 300 K, some in PBEsol, crystals that were too anharmonic for this method or had imaginary modes came out at 0.3 to 4 times the measured value."}, "notes": ["The crystal is taken as perfectly ordered, and any mixing of its elements on one kind of site, as in a solid solution, would usually lower the conductivity, and greatly if their masses differ widely.", "The forces are those of the antiferromagnetic state that was calculated, at 0 K. Heat that the spins carry is left out, and so is their scattering of phonons. That scattering would lower the lattice's part, above all where the spins are disordered. In our test at 300 K, MnF₂, MnO and MnTe, and NiO and Fe₂O₃ with a U, came out at 0.7 to 1.4 times their measured conductivities, but Cr₂O₃ at 3.4 times.", "An element's sites are numbered in the order in which the structure lists them.", "Wavevectors q are in the reciprocal axes of the conventional cell.", "The remaining notes are on the crystal's structure and ground state.", "r²SCAN+U can choose the wrong magnetic order, or give one to a crystal that really has none.", "A U can give moments to a compound with one d electron that really has none, as it does the metal SrVO₃, and VO₂, whose ions really pair."], "caution": "Some of these results are doubtful; see the notes after them.", "structure": {"cell": {"a": 8.809, "c": 8.732}, "sites": [["Li", "8c", 0.1116, 0.6116, 0], ["V", "4a", 0, 0, 0.1669], ["S", "8c", 0.1953, 0.6953, 0.6426], ["O", "4a", 0, 0, 0.3476], ["O", "8c", 0.1104, 0.6104, 0.5274], ["O", "8c", 0.1552, 0.6552, 0.7969], ["O", "16d", 0.1366, 0.1755, 0.6142]], "relaxed_in": "r²SCAN+U (U = 1 eV on V)", "starting_structure": "a calculated one from the Materials Cloud three-dimensional crystals database, as copied in the data set Massive Atomic Diversity"}, "values": {"conductivity_W_per_m_K": null}, "ground_state": {"method": "r²SCAN+U", "program": "dft", "energy_above_hull_meV_per_atom": 1, "magnetic_order": "antiferromagnetic"}, "notes_on_the_results": {"notes": ["The conductivity isn't settled, since the calculation gives its phonons a mean width of 21.0% of their frequencies, counting none as over 100%, which is too wide for the method, whose limit is 8%. That width may be the method's error, since the crystal has stiff bonds, with phonons up to 1348 cm⁻¹, and where such bonds swing, as in a molecular ion, this method can overstate four-phonon scattering. Without four-phonon scattering, whose calculated rates are unsure once they are so high, the mean width would be 5.0%. The fitted force constants give no imaginary phonon.", "The solution itself came to 1.11 W/(m K), as a mean over directions. That and the figures below may be far off, and count as no values. In our tests, crystals that were too anharmonic mostly came out at 0.4 to 0.9 times their measured conductivities, but CuI at 4 times. The force constants were fitted to the forces in 50 randomly displaced supercells, with Born charges found by perturbation theory with PBEsol+U, on the crystal as relaxed in that, with a U of 2.4 eV on V.", "By direction, the solution came to 1.09 W/(m K) in the plane of a and b, and 1.14 along c.", "The heat capacity is 2.93 MJ/(m³ K). In displacements as large as classical thermal motion's, the cubic forces are 19% of the harmonic ones. The strongest bonds set that figure, which says little of a loosely held atom. Over all the modes, most of which carry little heat, the phonons' widths are on average 21.0% of their frequencies, and would be 5.0% without four-phonon scattering. Four-phonon collisions make 58% of the scattering of those that carry the heat.", "Half of the heat is carried by phonons below 228 cm⁻¹, and nine tenths below 694, in a spectrum that reaches 1348 and whose widest gap runs from 711 to 953. Half is carried by free paths of over 0.40 nm, in modes that hold 4.4% of the heat capacity. Half is carried by phonons that are faster than 1.9 km/s, and half by those that live longer than 0.21 ps. These medians follow whichever modes still carry the heat, so more scattering can raise them.", "By frequency, in steps of 200 cm⁻¹ from zero, the shares of the heat are 47, 34, 7, 3, 2 and 6%, with 1% above 1200. By branch, counted from the lowest at each wavevector, the first 6 carry 10, 8, 2, 5, 1 and 3%, and the other 78 together 72%.", "These are the 8 modes with the largest shares of the heat on this mesh of 250 wavevectors, each with its number of equivalent wavevectors, its frequency, speed and lifetime, and their joint share: branch 1 at q = (1/5, 1/5, 0), ×4, 26 cm⁻¹, 2.5 km/s, 2.5 ps, 2.9%; branch 4 at q = (1/5, 0, 1/5), ×8, 55 cm⁻¹, 5.3 km/s, 0.24 ps, 2.5%; branch 1 at q = (0, 0, 1/5), ×2, 18 cm⁻¹, 2.2 km/s, 4.1 ps, 2.1%; branch 2 at q = (0, 0, 1/5), ×2, 18 cm⁻¹, 2.2 km/s, 4.1 ps, 2.1%; branch 2 at q = (1/5, 0, 1/5), ×8, 41 cm⁻¹, 4.2 km/s, 0.25 ps, 1.6%; branch 29 at q = (3/5, 1/5, 1/5), ×16, 289 cm⁻¹, 3.6 km/s, 0.19 ps, 1.3%; branch 29 at q = (2/5, 1/5, 1/5), ×16, 300 cm⁻¹, 3.6 km/s, 0.20 ps, 1.3%; branch 29 at q = (2/5, 1/5, 2/5), ×16, 296 cm⁻¹, 3.7 km/s, 0.18 ps, 1.3%. The modes nearest Γ also stand for the longer waves that the mesh misses, so their shares, and those of the lowest frequencies, depend on the mesh. The four-phonon rates are sampled at random, so the lifetime and share of a mode that is scattered mostly that way can be far off.", "It would be 76% higher without four-phonon scattering, the same with one isotope of each element, and the same by relaxation times. Tunnelling between modes gives 85% of it, or 0.94 W/(m K), which is left out of the shares of the heat above. In grains of 100 nm, whose walls scatter every phonon, it is 1.11 W/(m K), or 100% as much. That includes 0.94 W/(m K) of tunnelling, which was calculated again with the walls' scattering added to the modes' widths. Of the heat in those grains, tunnelling aside, half is carried below 233 cm⁻¹ and nine tenths below 695, and the lowest three branches carry 19%. With tunnelling, the conductivity within such a grain is 1.09 W/(m K) along a, 1.09 along b and 1.14 along c. Tunnelling isn't calculated again for the mean values without four-phonon scattering and with one isotope of each element, but is held at 0.94 W/(m K).", "By the fitted force constants, the lowest optical mode at Γ is 46 cm⁻¹, moving the atoms mostly along c, with 53% of its kinetic energy on V and 46% on O (19% on O1 and 17% on O4); and the lowest mode of the waves that double the cell, at q = (1/2, 0, 1/2), is 47 cm⁻¹, with 63% of its kinetic energy on O (22% on O3 and 18% on O4), 23% on V and 11% on S. A mode can be low because its atoms are heavy, so these shares needn't show which atom is held most loosely.", "At 600 K its phonons are strongly damped. Heat then also shifts their frequencies, which is left out, and can change the value by a third or more. The widths and the four-phonon share may be too high, and the conductivity too low, since the crystal has stiff bonds, with phonons up to 1348 cm⁻¹, and where such bonds swing, as in a molecular ion, this method can overstate four-phonon scattering.", "A separate calculation of its harmonic spectrum, by frozen waves, found no imaginary mode at its own wavevectors."]}, "run_times": {"this_property": ["Drawing of randomly displaced supercells: 3 s on 4 vCPUs (AMD EPYC).", "r²SCAN+U single point, 54 runs (spin-polarised): from 12 s (84 atoms, 2 k-points) to 91 s (140 atoms, 2×2×2 k-mesh) on 16 vCPUs (AMD EPYC), summing to 25 min.", "PBEsol+U single point, 2 runs (28 atoms, 3×3×3 k-mesh, spin-polarised): 16 to 19 s each on 4 vCPUs (AMD EPYC).", "PBEsol+U single point (28 atoms, 5×5×5 k-mesh, spin-polarised): 16 s on 16 vCPUs (Intel Xeon).", "PBEsol+U search for the lowest filling of the orbitals (28 atoms, 2×2×2 k-mesh, spin-polarised, light settings): 8 s on 4 vCPUs (AMD EPYC).", "PBEsol+U relaxation (28 atoms, 3×3×3 k-mesh, spin-polarised, 7 steps): 16 s on 16 vCPUs (AMD EPYC).", "PBEsol+U single point with band energies, 2 runs (28 atoms, 5×5×5 k-mesh, spin-polarised): 29 s (bands at 46 k-points) and 31 s (bands at 42 k-points) on 16 vCPUs (AMD EPYC).", "PBEsol+U DFPT permittivity and Born charges with their ground state (28 atoms, 45 k-points, further k-points of its own for the field's response, spin-polarised): 59 s on 16 vCPUs (AMD EPYC).", "phono3py and FourPhonon, phonon Boltzmann transport with three-phonon scattering and randomly sampled four-phonon processes, after a fit of force constants to given forces (28 atoms, 250 three-phonon q-points): 9.9 min on 16 vCPUs (AMD EPYC).", "Together these used 9.9 vCPU-hours."]}}